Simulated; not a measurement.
{"formula": "Fe2Pt9In", "space_group": "P4/mmm", "property": "altermagnetism and spin splitting", "method": {"name": "r²SCAN", "program": "dft", "known_error": "Its classing of a given order agreed with a second analysis for all 137 antiferromagnets in our tests, so it is as sure as the calculated order and structure."}, "notes": ["In the calculated order, spins are opposed in all of the Fe–Fe pairs at 3.82 Å and in none at 3.94 Å. The real crystal's pattern can be another.", "The values leave out spin–orbit coupling.", "The remaining notes are on the crystal's structure and ground state.", "r²SCAN can give a metal moments that are too large, or that the real one lacks, and can choose the wrong order."], "structure": {"cell": {"a": 3.941, "c": 11.722}, "sites": [["Fe", "2g", 0, 0, 0.3371], ["Pt", "1c", 0.5, 0.5, 0], ["Pt", "2e", 0, 0.5, 0.5], ["Pt", "2h", 0.5, 0.5, 0.3381], ["Pt", "4i", 0, 0.5, 0.1779], ["In", "1a", 0, 0, 0]], "relaxed_in": "r²SCAN", "starting_structure": "a calculated one from the Alexandria database"}, "values": {"is_altermagnet": false, "largest_spin_moment_within_a_sphere_μB": 3.62}, "ground_state": {"method": "r²SCAN", "program": "dft", "energy_above_hull_meV_per_atom": 0, "magnetic_order": "antiferromagnetic"}, "notes_on_the_results": {"notes": ["It isn't an altermagnet, since an inversion takes one spin's atoms to the other's, which makes the two spins' bands the same at every k-point. None of the orders that were searched is one."]}}